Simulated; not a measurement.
{"formula": "BaAg2SiSe2S2", "space_group": "C2", "property": "piezoelectric response", "method": {"name": "r²SCAN+rVV10, from the Berry phases and stresses of strained cells, the Born charges and the vibrations at Γ, at 0 K, with the response to a field in r²SCAN", "program": "dft", "known_error": "In our tests of r²SCAN on three crystals like wurtzite, d₃₃ was 2 to 20% from the measured one, and a soft crystal's coefficients, or those whose electrons' and atoms' parts largely cancel, can be much further off."}, "notes": ["The coefficients are the independent ones of one domain, in Voigt's notation, with x along a and y in the plane of a and b. e is for a held strain, and d for a free crystal. Both change sign in the inverted crystal.", "The remaining notes are on the crystal's structure and ground state.", "r²SCAN+rVV10 puts Cu's and Ag's filled d levels too high, so such a compound's gap is typically 0.6 to 1.1 eV too narrow, and can close."], "structure": {"cell": {"a": 10.534, "b": 6.846, "c": 7.009, "beta": 130.06}, "sites": [["Ag", "4c", 0.197, 0, 0.6848], ["Ba", "2a", 0, 0.0231, 0], ["Si", "2b", 0, 0.4932, 0.5], ["Se", "4c", 0.1475, 0.6894, 0.8432], ["S", "4c", 0.1583, 0.3188, 0.48]], "relaxed_in": "r²SCAN+rVV10", "starting_structure": "a calculated one from the Open Quantum Materials Database"}, "values": {"largest_longitudinal_e_C_per_m2": 0.21, "largest_longitudinal_d_pC_per_N": 4.7, "largest_shear_d_pC_per_N": 12.0, "size_of_hydrostatic_d_pC_per_N": 2.1, "largest_longitudinal_g_mV_m_per_N": 44.8, "largest_thickness_coupling_k2_percent": 0.5, "largest_shear_thickness_coupling_k2_percent": 1.5, "largest_clamped_film_e31f_C_per_m2": 0.25, "largest_harvesting_figure_GPa": 0.58, "e_C_per_m2": {"e14": -0.01, "e16": -0.11, "e21": -0.09, "e22": -0.1, "e23": -0.1, "e25": 0.15, "e34": 0.08, "e36": 0.17}, "d_pC_per_N": {"d14": -1.7, "d16": -5.2, "d21": -1.8, "d22": 0.9, "d23": -1.2, "d25": 12.0, "d34": 5.3, "d36": 8.9}, "elastic_constants_GPa": {"C11": 60.0, "C12": 38.2, "C13": 24.5, "C22": 104, "C23": 46.2, "C33": 62.6, "C44": 22.8, "C55": 13.2, "C66": 22.4, "C15": 1.4, "C25": -5.4, "C35": -1.7, "C46": -4.9}}, "ground_state": {"method": "r²SCAN+rVV10", "program": "dft", "energy_above_hull_meV_per_atom": 12, "magnetic_order": "none"}, "notes_on_the_results": {"notes": ["The longitudinal e is largest in size along (x, y, z) = (−0.65, −0.65, 0.38), at +0.21 C/m². Of that, −0.23 comes from the electrons with the atoms held, and +0.44 from the atoms' shifts.", "A plate's most nearly longitudinal thickness vibration has a coupling k² of up to 0.5%, with the plate's normal along (x, y, z) = (−0.77, 0.54, 0.34). Along it, the static permittivity with the cell held is 11.3, and the stiffness against stretching is 77 GPa. A shear thickness vibration's k² is up to 1.5%, with the normal along (x, y, z) = (−0.11, 0.78, 0.61). Its motion is along (x, y, z) = (0.99, 0.10, 0.13), with an e of 0.16 C/m² in size and a stiffness at zero field of 17.3 GPa. The static permittivity along that normal is 11.6.", "In a film that its substrate holds in the plane, the transverse coefficient e₃₁,f, which is the charge on its faces for a stretch in the plane, is up to 0.25 C/m² in size, with the film's normal along (x, y, z) = (−0.65, 0.39, 0.65). With that normal, e₃₁,f is +0.25 C/m² for a stretch along (x, y, z) = (0.69, 0.65, 0.31), against −0.06 for one across that. Of the +0.25, −0.23 comes from the electrons with the atoms held, and +0.48 from the atoms' shifts. The harvesting figure e₃₁,f²/ε is up to 0.58 GPa, with the normal along (x, y, z) = (−0.70, 0.44, 0.57), where the film's relative permittivity is 12.3.", "In size, the largest longitudinal d is 4.7 pC/N, along (x, y, z) = (−0.72, 0.56, 0.42). The largest voltage coefficient g of a plate with electrodes on its faces, which is d over the free crystal's permittivity, both along its normal, is 44.8 mV m/N, along (x, y, z) = (−0.73, 0.57, 0.37). The largest shear coefficient of any cut is 12.0 pC/N in size, with the field along b, and the shear in the plane normal to the field. The hydrostatic coefficient, which is the polarisation that an equal pressure on all sides gives, is 2.1 pC/N in size. For a field along the polar axis, in whichever sense gives the larger result, the least of the three principal strain coefficients is −4.5 pC/N."]}, "run_times": {"this_property": ["r²SCAN+rVV10 finite-difference Γ-point phonons with their ground state (8 atoms, 5×5×5 k-mesh): 2.2 min on 16 vCPUs (Intel Xeon).", "r²SCAN DFPT permittivity and Born charges with their ground state (8 atoms, 5×5×5 k-mesh, further k-points of its own for the field's response): 79 s on 16 vCPUs (Intel Xeon).", "r²SCAN+rVV10 single point with Berry-phase polarisation, 5 runs (8 atoms, 6×6×6 k-mesh): 12 to 16 s each on 4 vCPUs (AMD EPYC), summing to 68 s.", "r²SCAN+rVV10 single point with Berry-phase polarisation, 4 runs (8 atoms, 6×6×6 k-mesh): 12 to 17 s each on 16 vCPUs (Intel Xeon), summing to 62 s.", "Together these used 78 vCPU-minutes."]}}